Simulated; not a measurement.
{"formula": "SrYIn", "space_group": "Pnma", "property": "electric field gradients and quadrupole couplings", "method": {"name": "r²SCAN", "program": "dft", "known_error": "In our tests on 74 crystals, 83 quadrupole couplings of various elements lay typically 10% from the measured ones, and within 25% four times in five, though small ones can be far off."}, "notes": ["The gradients are for atoms at rest. Vzz is the tensor's principal value of largest size. A coupling is the size of eQVzz/h, for the isotope's tabulated quadrupole moment Q (Stone, IAEA, INDC(NDS)-0833, 2021).", "Spin–orbit coupling is left out, which can move the gradients at and beside In. In our tests it moved some heavy elements' by next to nothing, and Bi's in Bi₂Se₃ by over half.", "The remaining notes are on the crystal's structure and ground state.", "In an intermetallic compound, boride, carbide or silicide of a transition metal, the gap in r²SCAN can be too wide as well as too narrow."], "caution": "Some of these results are doubtful; see the notes after them.", "structure": {"cell": {"a": 8.504, "b": 5.242, "c": 9.249}, "sites": [["Sr", "4c", 0.0173, 0.25, 0.1825], ["Y", "4c", 0.1496, 0.25, 0.5774], ["In", "4c", 0.2807, 0.25, 0.8981]], "relaxed_in": "r²SCAN", "starting_structure": "a calculated one from the Alexandria database"}, "values": {"sites": {"Sr": {"Vzz_1e21_V_per_m2": 2.07, "asymmetry": 0.9, "isotope": "87Sr", "quadrupole_coupling_size_MHz": 15.2, "highest_NQR_line_MHz": 2.36}, "Y": {"Vzz_1e21_V_per_m2": 2.64, "asymmetry": 0.54}, "In": {"Vzz_1e21_V_per_m2": -2.92, "asymmetry": 0.65, "Vzz_axis": "along b", "isotope": "115In", "quadrupole_coupling_size_MHz": 54.6, "highest_NQR_line_MHz": 8.78}}}, "ground_state": {"method": "r²SCAN", "program": "dft", "energy_above_hull_meV_per_atom": 27, "magnetic_order": "none"}, "notes_on_the_results": {"notes": ["By Löwdin's projections, In's p orbital along the axis of Vzz holds 0.99 electrons, and the two across it 0.96 each on average. These counts move charge from anions to cations, so they compare only between sites with like neighbours, and to about 0.03 electron. In our tests an imbalance of under 0.2 electron followed the gradient poorly.", "Where the asymmetry is near 1, Vzz's sign and axis say little."]}, "run_times": {"this_property": ["r²SCAN single point with electric field gradients (12 atoms, 90 k-points): 15 s on 4 vCPUs (AMD EPYC).", "r²SCAN single point (12 atoms, 90 k-points): 24 s on 4 vCPUs (AMD EPYC).", "Together these used 2.6 vCPU-minutes."]}}